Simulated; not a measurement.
{"formula": "CaGe2VO7", "space_group": "C2", "property": "dielectric response", "method": {"name": "r²SCAN+U (U = 1 eV on V) finite displacements for the vibrations and the Born charges, by forces and Berry phases, and HSE06 perturbation theory for the electronic permittivity, at 0 K, in its magnetic order", "program": "dft", "known_error": "In our tests of this method on magnetic insulators in which HSE06 gave a value, most of them with a U, the electronic permittivity was typically 5% from the measured one (12 crystals, whose mean errors reached 10%), and the static one typically 7% (15, many measured at room temperature, whose mean errors reached 21%)."}, "notes": ["Perturbation theory here doesn't take r²SCAN with spin, so the electronic permittivity is HSE06's, on the same structure.", "The indices and the reflectance, at normal incidence, hold well below the gap and above the vibrations, and the polarisability is by Clausius and Mossotti's relation. A single permittivity is a mean over directions, and the single index and the reflectance follow from the mean electronic permittivity. The principal indices are listed lowest first, and the birefringence is their spread.", "Tensors have x along a and y in the plane of a and b, and a Born tensor is that of the atom at its site's listed position, with a row for each direction of the field. An element's sites are numbered in the structure's order.", "The listed frequencies are harmonic, at Γ and transverse, with each degenerate set given once. Stability away from Γ wasn't calculated.", "The static permittivity is for a cell that keeps its shape, so it leaves out any part from a piezoelectric strain.", "The remaining notes are on the crystal's structure and ground state.", "r²SCAN+U can choose the wrong magnetic order, or give one to a crystal that really has none.", "A U can give moments to a compound with one d electron that really has none, as it does the metal SrVO₃, and VO₂, whose ions really pair."], "caution": "Some of these results are doubtful; see the notes after them.", "values": {"static_permittivity": 16.3, "electronic_permittivity": 3.84, "ionic_permittivity": 12.5, "refractive_index": 1.96, "principal_refractive_indices": [1.936, 1.953, 1.986], "birefringence": 0.05, "reflectance_below_the_gap": 0.105, "electronic_polarisability_Å3_per_formula_unit": 15.5, "static_permittivity_tensor": [[20.3, 0, -5.5], [0, 11.1, 0], [-5.5, 0, 17.5]], "electronic_permittivity_tensor": [[3.91, 0, -0.06], [0, 3.75, 0], [-0.06, 0, 3.84]], "born_charges_e": [{"site": "Ca", "mean": 2.51, "tensor": [[2.85, 0, 0.29], [0, 2.58, 0], [0.05, 0, 2.09]]}, {"site": "Ge", "mean": 3.91, "tensor": [[3.99, -0.76, -0.22], [-0.56, 3.67, -0.51], [-0.17, -0.05, 4.06]]}, {"site": "V", "mean": 5.3, "tensor": [[5.79, 0, -0.24], [0, 4.84, 0], [-0.27, 0, 5.26]]}, {"site": "O1", "mean": -2.08, "tensor": [[-3.12, 0, 0.44], [0, -1.51, 0], [0.58, 0, -1.6]]}, {"site": "O2", "mean": -2.11, "tensor": [[-1.67, -0.31, -0.63], [-0.29, -2.06, -0.46], [-0.71, -0.45, -2.61]]}, {"site": "O3", "mean": -2.27, "tensor": [[-1.85, 0.9, -0.42], [0.91, -2.85, 1.27], [-0.51, 1.14, -2.1]]}, {"site": "O4", "mean": -2.39, "tensor": [[-3.24, -0.5, 1.02], [-0.46, -1.71, 0.59], [1.22, 0.62, -2.22]]}], "infrared_active_frequencies_cm-1": [73, 125, 144, 163, 180, 205, 217, 220, 250, 267, 272, 299, 316, 337, 351, 352, 397, 416, 422, 430, 492, 552, 567, 692, 706, 755, 779, 803, 862, 873], "permittivity_that_each_adds": [1.63, 1.79, 0.27, 0.09, 0.11, 0.14, 1.32, 0.25, 1.81, 0.01, 1.17, 0.5, 0.29, 0.55, 0.0, 0.07, 0.03, 0.03, 0.34, 0.03, 0.29, 0.46, 0.0, 0.54, 0.36, 0.36, 0.02, 0.01, 0.01, 0.01], "other_optical_frequencies_cm-1": [], "highest_polar_longitudinal_frequency_cm-1": 907}, "structure": {"cell": {"a": 6.785, "b": 8.43, "c": 4.732, "beta": 99.27}, "sites": [["Ca", "2a", 0, 0, 0], ["Ge", "4c", 0.2238, 0.274, 0.4265], ["V", "2a", 0, 0.5997, 0], ["O", "2b", 0, 0.1833, 0.5], ["O", "4c", 0.1105, 0.7839, 0.257], ["O", "4c", 0.177, 0.4488, 0.2334], ["O", "4c", 0.2104, 0.6221, 0.7995]], "relaxed_in": "r²SCAN+U (U = 1 eV on V)", "starting_structure": "a calculated one from the Alexandria database"}, "ground_state": {"method": "r²SCAN+U", "program": "dft", "energy_above_hull_meV_per_atom": 63, "magnetic_order": "ferromagnetic"}, "notes_on_the_results": {"notes": ["Of the 12.5 that the ions add to the mean permittivity, 1.81 comes from the vibration at 250 cm⁻¹ (kinetic energy 71% O and 13% Ge), 1.79 from that at 125 cm⁻¹ (62% O, 20% Ge and 16% Ca) and 1.63 from that at 73 cm⁻¹ (68% Ca and 21% O). The polar vibrations' mean frequency, weighted by what each adds and taken over inverse squares, is 152 cm⁻¹.", "The lowest optical vibration's kinetic energy is 68% Ca and 21% O, and the highest one's 98% O.", "Where the gap without exact exchange is narrow or closed, as it is here, HSE06's electronic permittivity can be far off.", "For comparison, the crystal was relaxed again and calculated wholly in PBEsol, with a U of 2.4 eV on V. Its volume there is 0.1% smaller. Its gap on the k-mesh is then 1.45 eV. That gives a mean electronic permittivity of 4.61 and a static one of 18.4, with the lowest vibration at 59 cm⁻¹. That relaxation, and any run in PBEsol with phonons or Berry phases, count in this record's times, but not in its values."]}, "run_times": {"this_property": ["r²SCAN+U finite-difference Γ-point phonons with their ground state (11 atoms, 120 k-points, spin-polarised): 6.2 min on 16 vCPUs (Intel Xeon).", "r²SCAN+U single point with Berry-phase polarisation, 34 runs (11 atoms, 6×6×6 k-mesh, spin-polarised): 11 to 34 s each on 16 vCPUs, summing to 12 min.", "HSE06 single point (11 atoms, 36 k-points, spin-polarised): 81 s on 16 vCPUs (AMD EPYC).", "HSE06 DFPT permittivity and Born charges with their ground state (11 atoms, 36 k-points, further k-points of its own for the field's response, spin-polarised): 2.3 min on 16 vCPUs (AMD EPYC).", "PBEsol+U single point, 5 runs (11 atoms, spin-polarised): from 5 s (48 k-points, light settings) to 49 s (324 k-points) on 4 vCPUs, summing to 88 s.", "PBEsol+U search for the lowest filling of the orbitals, 2 runs (11 atoms, 3×3×3 k-mesh, spin-polarised, light settings): 7 to 21 s each on 4 vCPUs.", "PBEsol+U relaxation (11 atoms, 75 k-points, spin-polarised, 7 steps): 40 s on 4 vCPUs (AMD EPYC).", "PBEsol+U single point with band energies, 3 runs (11 atoms, 324 k-points, spin-polarised): from 7 s (bands at 38 k-points) to 23 s (bands at 147 k-points) on 16 vCPUs (AMD EPYC), summing to 37 s.", "PBEsol+U DFPT Γ-point phonons, permittivity and Born charges with their ground state (11 atoms, 120 k-points, further k-points of its own for the field's response, spin-polarised): 51 s on 16 vCPUs (AMD EPYC).", "Together these used 6.4 vCPU-hours."]}}